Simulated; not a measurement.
{"formula": "RbBiZnO3", "space_group": "P2_1/m", "property": "relaxed structure and formation energy", "method": {"name": "r²SCAN", "program": "dft", "known_error": "On oxides and halides in our tests, it missed measured formation enthalpies by 0.07 eV per atom and volumes by 1% on average. Its competing phases and elements may have used any of our builds. Put on one zero, their energies agreed within 0.13 meV per atom in nine of ten, but about one magnetic run in fifty ended in another state."}, "notes": ["The values with spin–orbit coupling rest on a further run, with no atom moved. All the others leave it out. In our tests on four compounds of Pb, formation energies lay 0.12 eV per atom below measured enthalpies on average without the coupling, and 0.03 below with it.", "The hull is built from a list of measured and predicted phases of these elements, in the same method. Most of those were relaxed by a learned potential and then loosely by DFT, which in a few left the potential's cell as it was.", "Without spin–orbit coupling, which lowers free atoms of Tl, Pb, Bi and Po, the cohesive energy is too high.", "A label such as O1 counts that element's sites, in the structure's order.", "The formation energy is relative to bcc Rb, rhombohedral Bi, hcp Zn and O₂ molecules.", "Our list of phases has no other structure of this formula, so none was compared.", "The gap of an oxide of Zn, Cd, In or tetravalent Sn in r²SCAN is often half the real one.", "With spin–orbit coupling a gap in r²SCAN is usually too narrow, so it needn't be nearer the real one than the gap without."], "structure": {"cell": {"a": 8.063, "b": 3.477, "c": 8.007, "beta": 96.49}, "sites": [["Rb", "2e", 0.1818, 0.25, 0.1423], ["Bi", "2e", 0.1731, 0.25, 0.6069], ["Zn", "2e", 0.5799, 0.25, 0.1168], ["O", "2e", 0.5289, 0.25, 0.859], ["O", "2e", 0.8204, 0.25, 0.2035], ["O", "2e", 0.9133, 0.25, 0.599]], "relaxed_in": "r²SCAN", "before_relaxation": {"source": "a calculated one from the Alexandria database", "space_group": "P2_1/m", "cell": {"a": 8.051, "b": 3.533, "c": 8.526, "beta": 98.61}, "sites": [["Rb", "2e", 0.1925, 0.25, 0.1706], ["Bi", "2e", 0.1683, 0.25, 0.6171], ["Zn", "2e", 0.5895, 0.25, 0.108], ["O", "2e", 0.5242, 0.25, 0.8633], ["O", "2e", 0.832, 0.25, 0.2043], ["O", "2e", 0.9, 0.25, 0.585]]}}, "values": {"formation_energy_eV_per_atom": -1.446, "energy_above_hull_meV_per_atom": 76, "cohesive_energy_eV_per_atom": 3.62, "band_gap_eV": 2.43, "gap_is_direct": false, "least_direct_gap_eV": 2.51, "density_g_per_cm3": 6.07, "volume_Å3_per_atom": 18.59, "magnetic_order": "none", "formation_energy_with_spin_orbit_eV_per_atom": -1.378, "band_gap_with_spin_orbit_eV": 2.2, "least_direct_gap_with_spin_orbit_eV": 2.28, "dimensions_of_bonding": 3, "is_polar": false, "nearest_neighbours_Å": {"Zn–O": 1.97, "Bi–O": 2.09, "Rb–O": 2.87}, "neighbours": {"Rb": "7 O at 2.87 to 3.27 Å and 1 Zn at 3.24 Å [1 more O at 3.80 Å]", "Bi": "5 O (1 at 2.09, 2 at 2.30 and 2 at 2.44 Å)", "Zn": "4 O (2 at 1.97, 1 at 1.98 and 1 at 2.06 Å) [ZnO₄, with angles of 93, 113, 115 and 124°]", "O1": "3 Zn (2 at 1.97 and 1 at 2.06 Å) and 2 Rb at 2.91 Å", "O2": "1 Zn at 1.98 Å, 2 Bi at 2.30 Å and 3 Rb (1 at 3.01 and 2 at 3.27 Å)", "O3": "3 Bi (1 at 2.09 and 2 at 2.44 Å) and 2 Rb at 2.87 Å"}, "shortest_distances_of_other_pairs_Å": {"Zn–Zn": 2.76, "Bi–Zn": 3.3, "Rb–Rb": 3.48, "Bi–Bi": 3.48, "Rb–Bi": 3.73}, "lowest_mixture_of_other_formulas": [{"formula": "RbBiO2", "space_group": "C2/c", "share_of_atoms": 0.667, "formation_energy_eV_per_atom": -1.465, "structure_is_from": "the Materials Project"}, {"formula": "ZnO", "space_group": "P6_3mc", "share_of_atoms": 0.333, "formation_energy_eV_per_atom": -1.636, "structure_is_from": "the Materials Project"}], "energy_above_that_mixture_meV_per_atom": 76}, "notes_on_the_results": {"notes": ["DFT reaches this structure both by itself and after a learned potential has taken the relaxation's first steps. No distortion of lower symmetry was looked for, except any that an order of spins or orbitals brings, so the crystal may be unstable against one.", "Through its 5 O, Bi shares edges with 4 Bi, and corners with 2 Zn. Through its 4 O, Zn shares edges with 2 Zn, and corners with 2 Bi and 2 Zn (Zn–O–Zn 124°). That count leaves out Rb.", "No moments survive from a start with parallel spins.", "The band gap is indirect, from a point near k = (0, 0.17, 0) to the zone-boundary point k = (0, 0, 0.5). The least direct gap lies at the zone-boundary point k = (0, 0, 0.5). Here k is in the reciprocal axes of the conventional cell."]}, "run_times": {"relaxation_and_ground_state": ["The learned potential PET-MAD, first guess at the structure, which DFT may not use (12 atoms): 12 s on 4 vCPUs (Intel Xeon).", "r²SCAN single point, 4 runs (12 atoms): from 11 s (24 k-points) to 30 s (180 k-points) on 4 vCPUs (Intel Xeon), summing to 79 s.", "r²SCAN relaxation, 3 runs (12 atoms): from 13 s (24 k-points, 2 steps) to 23 s (48 k-points, 7 steps) on 4 vCPUs (Intel Xeon), summing to 52 s.", "r²SCAN single point with band energies (12 atoms, 48 k-points, bands at 94 k-points): 7 s on 16 vCPUs (Intel Xeon).", "r²SCAN single point with band energies (12 atoms, 48 k-points, bands at 14 k-points): 7 s on 4 vCPUs (Intel Xeon).", "r²SCAN+SOC single point with band energies, 2 runs (12 atoms, 24 k-points): 12 s (bands at 14 k-points) and 22 s (with a search for the band edges over many further k-points) on 16 vCPUs (Intel Xeon).", "Together these used 21 vCPU-minutes."]}}